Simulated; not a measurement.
{"formula": "Ba4SrAu5", "space_group": "P4/mmm", "property": "Mössbauer parameters", "of": {"nucleus": "197Au"}, "method": {"name": "r²SCAN", "program": "dft", "known_error": "Those of linear gold(I) were 11 to 38% too small, and those of square-planar gold(III) up to 1.9 mm/s off, most of all where the measured one is near zero."}, "notes": ["Spin–orbit coupling is left out, which can move the gradients at and beside Au. In our tests it moved some heavy elements' by next to nothing, and Bi's in Bi₂Se₃ by over half.", "The line was fitted to shifts from −1.47 to +2.45 mm/s, so one outside that range may be further off."], "caution": "Some of these results are doubtful; see the notes after them.", "structure": {"cell": {"a": 3.955, "c": 19.712}, "sites": [["Ba", "2g", 0, 0, 0.1948], ["Ba", "2g", 0, 0, 0.3983], ["Sr", "1a", 0, 0, 0], ["Au", "1d", 0.5, 0.5, 0.5], ["Au", "2h", 0.5, 0.5, 0.0897], ["Au", "2h", 0.5, 0.5, 0.2968]], "relaxed_in": "r²SCAN", "starting_structure": "a calculated one from the Alexandria database"}, "values": {"sites": {"Au1": {"isomer_shift_mm_per_s": null, "quadrupole_splitting_mm_per_s": 0.05}, "Au2": {"isomer_shift_mm_per_s": null, "quadrupole_splitting_mm_per_s": -0.11, "Vzz_1e21_V_per_m2": -1.03, "asymmetry": 0, "Vzz_axis": "along c (towards a neighbouring Au)"}, "Au3": {"isomer_shift_mm_per_s": null, "quadrupole_splitting_mm_per_s": 0.03}}}, "ground_state": {"method": "r²SCAN", "program": "dft", "energy_above_hull_meV_per_atom": 35, "magnetic_order": "none"}, "notes_on_the_results": {"notes": ["The parameters are for atoms at rest. Velocities are for the γ ray of 77.3 keV. The splitting has the sign of eQVzz, for the ground level's tabulated quadrupole moment Q of +547 mb (Stone, IAEA, INDC(NDS)-0833, 2021). A site's number counts its element's sites in the structure's order.", "At Au1 the isomer shift comes out as +7.44 mm/s.", "At Au1, a coarser mesh of k-points changes the quadrupole splitting by 0.02 mm/s.", "So its gradient, in 10²¹ V/m², isn't given as a value: Vzz = +0.47 along c and η = 0.", "At Au2 the isomer shift comes out as +6.97 mm/s.", "At Au3 the isomer shift comes out as +7.46 mm/s.", "At Au3, a coarser mesh of k-points changes the quadrupole splitting by 0.01 mm/s.", "So its gradient, in 10²¹ V/m², isn't given as a value: Vzz = +0.31 along c and η = 0.", "By Löwdin's projections in the DFT code, Au1's d orbitals hold 9.72 electrons, and dxy + dx²−y² − (dxz + dyz)/2 − dz² is 0.00, with z along the axis of Vzz; Au2's d orbitals hold 9.72 electrons, and dxy + dx²−y² − (dxz + dyz)/2 − dz² is 0.00, with z along the axis of Vzz; Au3's d orbitals hold 9.72 electrons, and dxy + dx²−y² − (dxz + dyz)/2 − dz² is 0.00, with z along the axis of Vzz. These counts move charge from anions to cations, so they compare only between sites with like neighbours, and to about 0.03 electron. A positive imbalance makes Vzz more positive, but uneven p orbitals, which aren't counted, often outweigh it.", "The isomer shift is against a source in Pt, from the density at the nucleus by a straight line that is fitted to the measured shifts of 12 sites. It misses those by nearly a fifth of their range, so the shift isn't given as a value."]}, "run_times": {"this_property": ["r²SCAN single point with electric field gradients (10 atoms, 1,350 k-points): 2.6 min on 4 vCPUs (Intel Xeon).", "r²SCAN single point with electric field gradients on a coarser k-mesh as a check (10 atoms, 676 k-points): 40 s on 4 vCPUs (Intel Xeon).", "r²SCAN single point (10 atoms, 324 k-points): 35 s on 4 vCPUs (AMD EPYC).", "Together these used 16 vCPU-minutes."]}}